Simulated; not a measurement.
{"material": "NbGa₃ on BeTe(001)", "family": "metallic compounds on III–V and II–VI semiconductors", "design": {"semiconductor": "BeTe", "face": "(001)", "contact": "NbGa3"}, "name": "NbGa₃ on BeTe(001)", "semiconductor": "BeTe", "semiconductor_face": "(001)", "contact": "NbGa3", "contact_structure": "relaxed from COD 8107412", "contact_space_group": "I4/mmm", "spin": "none, so any magnetic order is left out", "terminating_element": null, "segregated_element": null, "method": "Periodic cells of alternating semiconductor and contact, each with two interfaces and its own orientation of the contact, which takes the strain. The learned potential PET-MAD chose each cell's endings and arrangement. Our DFT code then relaxed all but the semiconductor's middle in r²SCAN (PAW, 480 eV). A barrier joins r²SCAN's Fermi level to the bulk's HSE06 band edges through the electrostatic potential in that middle, with spin–orbit coupling in the valence edge. It and the interface energy are means of the cell's two interfaces. The interface energy is against the bulk semiconductor and the strained contact, whose strain energy is the learned potential's, at the chemical potentials given, which are in the middle of any range that is left free, and against the pure element for any added atoms. That with no reservoir has each cell at the potentials that favour it least, of those that the two crystals allow. A relaxation has settled once its forces are under 0.12 eV/Å and the next step promises under 0.03 eV, or once they are under 0.35 eV/Å and two steps have gained under 0.03 eV.", "check_against_measurements": {"summary": "This method failed its comparison with measurements on such contacts. Against 47 published barriers of cleanly laid contacts on III–V crystals, nearly all pure metals and two on an antimony-covered face, it was 0.30 eV off (root mean square), and 0.19 eV too low on average. The difference between two contacts on one crystal was 0.22 eV off, which is worse than the 0.17 eV of predicting none, though the difference between two semiconductors under one metal did beat that. These compounds, the ordered alloys and interface energies are unchecked. So these values are this method's, and aren't known to be a real contact's.", "properties": {}}, "notes": ["with one cell, the barrier is that of the arrangement found, and another search could give a different one", "every interface is clean and at 0 K; the search lets the outer 3 to 4 Å of each crystal mix, which for a reactive metal can take up most or all of the contact, as that may be only 11 Å thick", "the search is short and can miss the lowest arrangement, and the barriers have no image lowering or band bending", "the k-mesh is shifted to leave out the zone's centre, so states at a band's very edge aren't sampled; a negative barrier means that the Fermi level lies in the band, and its size is rough", "VASP supplied the band edges' small steps from the k-mesh to the true extrema, and the spin–orbit shift", "the comparison with measurements above has no II–VI crystal; in a separate one, electron barriers on ZnS, ZnTe and CdTe were nearly 0.4 eV too low"], "caution": "Some of these results are doubtful; see the notes after them.", "electron_barrier_eV": 1.14, "hole_barrier_eV": 1.27, "hse06_band_gap_eV": 2.41, "interface_energy_J_per_m2": 0.93, "interface_energy_with_no_reservoir_J_per_m2": 1.39, "values_are": "means over the cells", "cells_without_a_result": 0, "barrier_standard_error_eV": 0.14, "barrier_standard_error_is": "from the 0.14 eV by which such a contact's cells usually scatter", "chemical_potentials_against_the_elements_eV": {"Be": -0.47, "Te": -0.47, "Nb": -0.69, "Ga": -0.23}, "cells": [{"contact_face": "(001)", "contact_strains_percent": [5.6, 5.6], "area_angstrom2": 64.1, "formula": "Be32Ga40Nb16Te36", "electron_barrier_eV": 1.14, "hole_barrier_eV": 1.27, "interface_energy_J_per_m2": 0.93, "k_mesh": [4, 4, 1], "largest_force_eV_per_angstrom": 0.031, "relaxation_settled": true, "thickest_mixed_layer_angstrom": 0.0, "contact_atoms": 56, "contact_atoms_over_3.6_angstrom_from_the_semiconductors": 40, "structure_from_the_learned_potential": {"lattice_angstrom": [[8.005, 0.0, 0.0], [0.0, 8.005, 0.0], [-4.006, 3.989, 39.878]], "species": ["Ga", "Ga", "Ga", "Ga", "Ga", "Ga", "Ga", "Ga", "Ga", "Ga", "Ga", "Ga", "Nb", "Nb", "Nb", "Nb", "Te", "Te", "Te", "Te", "Be", "Be", "Be", "Be", "Te", "Te", "Te", "Te", "Be", "Be", "Be", "Be", "Te", "Te", "Te", "Te", "Be", "Be", "Be", "Be", "Te", "Te", "Te", "Te", "Be", "Be", "Be", "Be", "Te", "Te", "Te", "Te", "Be", "Be", "Be", "Be", "Te", "Te", "Te", "Te", "Be", "Be", "Be", "Be", "Te", "Te", "Te", "Te", "Be", "Be", "Be", "Be", "Te", "Te", "Te", "Te", "Be", "Be", "Be", "Be", "Te", "Te", "Te", "Te", "Nb", "Nb", "Nb", "Nb", "Ga", "Ga", "Ga", "Ga", "Ga", "Ga", "Ga", "Ga", "Ga", "Ga", "Ga", "Ga", "Nb", "Nb", "Nb", "Nb", "Ga", "Ga", "Ga", "Ga", "Ga", "Ga", "Ga", "Ga", "Ga", "Ga", "Ga", "Ga", "Nb", "Nb", "Nb", "Nb", "Ga", "Ga", "Ga", "Ga"], "cartesian_positions_angstrom": [[8.01, 2.017, -15.705], [4.008, 2.017, -15.705], [4.008, 6.019, -15.705], [8.01, 6.02, -15.705], [2.004, 4.016, -15.663], [6.007, 0.014, -15.663], [6.007, 4.016, -15.663], [2.004, 0.014, -15.663], [2.011, 6.018, -13.623], [6.013, 2.015, -13.623], [6.013, 6.018, -13.623], [2.011, 2.015, -13.623], [4.013, 0.01, -13.539], [4.013, 4.012, -13.538], [8.015, 4.012, -13.539], [8.015, 0.01, -13.539], [4.007, 2.002, -11.345], [4.006, 6.006, -11.344], [8.01, 6.005, -11.344], [8.01, 2.003, -11.345], [6.006, 2.002, -9.893], [6.006, 6.004, -9.891], [2.003, 2.003, -9.891], [2.003, 6.004, -9.888], [6.006, 0.001, -8.506], [6.008, 4.001, -8.504], [2.006, 0.002, -8.503], [2.003, 4.0, -8.501], [4.005, -0.0, -7.068], [8.006, 0.0, -7.07], [4.005, 4.004, -7.069], [8.006, 4.004, -7.066], [4.003, 6.002, -5.667], [4.003, 2.001, -5.67], [0.001, 6.005, -5.667], [0.002, 1.998, -5.67], [6.004, 2.001, -4.245], [6.004, 6.004, -4.245], [2.001, 2.001, -4.245], [2.001, 6.004, -4.245], [6.004, 4.002, -2.83], [6.004, 8.005, -2.83], [2.001, 4.002, -2.83], [2.001, 8.005, -2.83], [0.0, 0.0, -1.415], [0.0, 4.002, -1.415], [4.002, 0.0, -1.415], [4.002, 4.002, -1.415], [0.0, 2.001, 0.0], [0.0, 6.004, 0.0], [4.002, 2.001, 0.0], [4.002, 6.004, 0.0], [2.001, 6.004, 1.415], [2.001, 2.001, 1.415], [6.004, 6.004, 1.415], [6.004, 2.001, 1.415], [2.001, 8.005, 2.83], [2.001, 4.002, 2.83], [6.004, 8.005, 2.83], [6.004, 4.002, 2.83], [4.002, 4.002, 4.245], [4.002, 0.0, 4.245], [8.005, 4.002, 4.245], [8.005, 0.0, 4.245], [4.0, 6.003, 5.668], [3.999, 2.0, 5.667], [0.001, 6.003, 5.667], [0.001, 2.0, 5.666], [1.999, 6.003, 7.071], [1.999, 2.002, 7.071], [6.002, 6.003, 7.067], [6.002, 2.002, 7.066], [6.001, -0.001, 8.499], [2.0, -0.001, 8.503], [6.002, 4.001, 8.501], [2.0, 4.001, 8.506], [8.002, 4.001, 9.894], [-0.003, -0.002, 9.892], [4.002, 4.001, 9.895], [4.001, -0.002, 9.893], [8.001, 1.998, 11.347], [3.998, 6.001, 11.348], [8.001, 6.002, 11.347], [3.998, 1.998, 11.348], [6.005, 1.994, 13.54], [6.005, 5.996, 13.54], [2.002, 1.994, 13.541], [2.002, 5.996, 13.541], [0.003, 7.999, 13.628], [4.006, 3.997, 13.628], [0.003, 3.997, 13.628], [4.006, 7.999, 13.629], [6.003, 3.996, 15.662], [6.003, 7.998, 15.662], [2.001, 3.996, 15.662], [2.001, 7.998, 15.662], [4.001, 1.995, 15.706], [4.001, 5.998, 15.706], [-0.001, 5.998, 15.706], [-0.001, 1.995, 15.706], [-0.0, 8.0, 17.813], [-0.0, 3.997, 17.813], [4.002, 8.0, 17.813], [4.002, 3.997, 17.813], [2.004, 5.999, 17.815], [2.004, 1.996, 17.815], [6.006, 5.999, 17.815], [6.006, 1.996, 17.815], [2.0, 8.005, 19.94], [2.0, 4.002, 19.94], [6.002, 8.005, 19.94], [6.002, 4.002, 19.94], [-0.002, 6.002, 19.94], [-0.002, 2.0, 19.94], [4.0, 6.002, 19.94], [4.0, 2.0, 19.94], [6.003, 1.999, 22.07], [6.003, 6.002, 22.071], [2.001, 1.999, 22.07], [2.001, 6.002, 22.071], [0.003, 8.003, 22.071], [0.003, 4.001, 22.071], [4.005, 8.003, 22.071], [4.005, 4.001, 22.071]]}, "structure_relaxed_in_r2scan": {"lattice_angstrom": [[8.005, 0.0, 0.0], [0.0, 8.005, 0.0], [-4.007, 3.991, 39.88]], "species": ["Ga", "Ga", "Ga", "Ga", "Ga", "Ga", "Ga", "Ga", "Ga", "Ga", "Ga", "Ga", "Nb", "Nb", "Nb", "Nb", "Te", "Te", "Te", "Te", "Be", "Be", "Be", "Be", "Te", "Te", "Te", "Te", "Be", "Be", "Be", "Be", "Te", "Te", "Te", "Te", "Be", "Be", "Be", "Be", "Te", "Te", "Te", "Te", "Be", "Be", "Be", "Be", "Te", "Te", "Te", "Te", "Be", "Be", "Be", "Be", "Te", "Te", "Te", "Te", "Be", "Be", "Be", "Be", "Te", "Te", "Te", "Te", "Be", "Be", "Be", "Be", "Te", "Te", "Te", "Te", "Be", "Be", "Be", "Be", "Te", "Te", "Te", "Te", "Nb", "Nb", "Nb", "Nb", "Ga", "Ga", "Ga", "Ga", "Ga", "Ga", "Ga", "Ga", "Ga", "Ga", "Ga", "Ga", "Nb", "Nb", "Nb", "Nb", "Ga", "Ga", "Ga", "Ga", "Ga", "Ga", "Ga", "Ga", "Ga", "Ga", "Ga", "Ga", "Nb", "Nb", "Nb", "Nb", "Ga", "Ga", "Ga", "Ga"], "cartesian_positions_angstrom": [[8.007, 2.011, -15.71], [4.005, 2.011, -15.71], [4.005, 6.013, -15.71], [8.007, 6.013, -15.71], [2.005, 4.012, -15.623], [6.007, 0.009, -15.623], [6.007, 4.012, -15.623], [2.005, 0.009, -15.623], [2.006, 6.012, -13.609], [6.008, 2.009, -13.61], [6.008, 6.012, -13.609], [2.006, 2.009, -13.61], [4.007, 0.006, -13.527], [4.007, 4.009, -13.528], [8.01, 4.009, -13.527], [8.01, 0.006, -13.528], [4.006, 2.008, -11.335], [4.006, 6.01, -11.335], [8.008, 6.01, -11.335], [8.008, 2.007, -11.335], [6.007, 2.005, -9.92], [6.007, 6.007, -9.921], [2.005, 2.005, -9.921], [2.005, 6.007, -9.922], [6.006, 0.003, -8.505], [6.005, 4.006, -8.505], [2.003, 0.003, -8.506], [2.004, 4.006, -8.507], [4.004, 0.003, -7.085], [8.007, 0.003, -7.084], [4.004, 4.004, -7.084], [8.007, 4.004, -7.085], [4.003, 6.006, -5.665], [4.003, 2.003, -5.664], [0.0, 6.005, -5.665], [0.0, 2.004, -5.664], [6.004, 2.001, -4.245], [6.004, 6.004, -4.245], [2.001, 2.001, -4.245], [2.001, 6.004, -4.245], [6.004, 4.002, -2.83], [6.004, 8.005, -2.83], [2.001, 4.002, -2.83], [2.001, 8.005, -2.83], [0.0, 0.0, -1.415], [0.0, 4.002, -1.415], [4.002, 0.0, -1.415], [4.002, 4.002, -1.415], [0.0, 2.001, 0.0], [0.0, 6.004, 0.0], [4.002, 2.001, 0.0], [4.002, 6.004, 0.0], [2.001, 6.004, 1.415], [2.001, 2.001, 1.415], [6.004, 6.004, 1.415], [6.004, 2.001, 1.415], [2.001, 8.005, 2.83], [2.001, 4.002, 2.83], [6.004, 8.005, 2.83], [6.004, 4.002, 2.83], [4.002, 4.002, 4.245], [4.002, 0.0, 4.245], [8.005, 4.002, 4.245], [8.005, 0.0, 4.245], [4.001, 6.003, 5.665], [4.001, 2.001, 5.665], [-0.001, 6.003, 5.665], [-0.001, 2.001, 5.665], [2.0, 6.002, 7.085], [2.0, 1.999, 7.085], [6.002, 6.002, 7.084], [6.002, 1.999, 7.085], [6.002, -0.002, 8.507], [1.999, -0.002, 8.507], [6.002, 4.001, 8.506], [1.999, 4.0, 8.506], [8.003, 3.999, 9.921], [-0.002, -0.003, 9.921], [4.0, 3.999, 9.92], [4.0, -0.003, 9.921], [8.002, 1.998, 11.334], [4.0, 6.0, 11.334], [8.002, 6.0, 11.334], [4.0, 1.998, 11.334], [6.001, 1.997, 13.526], [6.001, 5.999, 13.526], [1.998, 1.997, 13.526], [1.998, 5.999, 13.526], [-0.002, 8.001, 13.609], [4.0, 3.998, 13.609], [-0.002, 3.998, 13.609], [4.0, 8.001, 13.609], [6.001, 3.999, 15.622], [6.001, 8.001, 15.622], [1.999, 3.999, 15.622], [1.999, 8.001, 15.622], [4.0, 1.998, 15.709], [4.0, 6.0, 15.709], [-0.003, 6.0, 15.709], [-0.003, 1.998, 15.709], [-0.002, 8.001, 17.801], [-0.002, 3.999, 17.801], [4.001, 8.001, 17.801], [4.001, 3.999, 17.801], [2.0, 6.0, 17.801], [2.0, 1.998, 17.801], [6.002, 6.0, 17.801], [6.002, 1.998, 17.801], [1.998, 8.003, 19.94], [1.998, 4.0, 19.94], [6.001, 8.003, 19.94], [6.001, 4.0, 19.94], [-0.003, 6.001, 19.94], [-0.003, 1.999, 19.94], [4.0, 6.001, 19.94], [4.0, 1.999, 19.94], [6.002, 1.998, 22.078], [6.002, 6.0, 22.078], [1.999, 1.998, 22.078], [1.999, 6.0, 22.078], [-0.001, 8.002, 22.079], [-0.001, 4.0, 22.08], [4.001, 8.002, 22.08], [4.001, 4.0, 22.08]]}}], "notes_on_the_results": {"notes": ["in cell 1 the two interfaces together are rich in the semiconductor's anions, as the search could choose among a face's endings and add atoms; a real contact with fewer to draw on could have another barrier", "the search could add or remove atoms at the chemical potentials given, as if from a reservoir, and the interface energy includes what that gained; had the two crystals been their only source, with pure elements left over, the same cells would give 1.39 J/m², or less if those elements reacted in turn"]}, "run_times": ["structure search with the learned potential PET-MAD, 3 runs (124 to 160 atoms): 507 to 800 s each on 16 vCPUs (AMD EPYC).", "r²SCAN relaxation in our DFT code (124 atoms): 85 s on 16 vCPUs (AMD EPYC).", "r²SCAN single point in our DFT code (124 atoms): 453 s on 16 vCPUs (AMD EPYC)."]}